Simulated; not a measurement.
{"formula": "Nb4RhIr3", "space_group": "Pmmm", "property": "surface energy and work function", "of": {"face": "(0 0 1)", "terminations": ["NbRh, with NbIr at 2.02 Å beneath it as cut", "NbIr, with NbIr at 2.02 Å and NbIr at 4.04 Å beneath it as cut"]}, "method": {"name": "r²SCAN on a slab", "program": "dft", "known_error": "In our r²SCAN tests, work functions were 0.2 eV too low on average and up to 0.7 (37 faces of 16 crystals), and five elements' mean surface energies within 21% of measurement; compounds' are untested."}, "notes": ["The surface stress is rough: in our test on one face of a metal, it went from 0.8 to 1.9 N/m with the mesh and the thickness.", "The cut breaks 12.8 Nb–Ir (2.79 Å), 12.8 Nb–Nb (2.86 Å), 12.8 Nb–Rh (2.80 Å) and 12.8 Rh–Ir (2.85 Å) bonds per nm², for the two new faces together.", "The slab's two sides differ, so its energy and stress are their means, and any pair of numbers is in the order of the terminations.", "The slab is bare and stoichiometric. A learned potential (PET-OMat) chose its cut and starting positions, from which r²SCAN relaxed it, with its middle held. A reconstruction may have been missed, and no other thickness was tried.", "The values leave out spin–orbit coupling."], "structure": {"cell": {"a": 3.869, "b": 4.043, "c": 8.074}, "sites": [["Nb", "1a", 0, 0, 0], ["Nb", "1c", 0, 0, 0.5], ["Nb", "2r", 0, 0.5, 0.251], ["Rh", "1f", 0.5, 0.5, 0], ["Ir", "1h", 0.5, 0.5, 0.5], ["Ir", "2s", 0.5, 0, 0.2487]], "relaxed_in": "r²SCAN", "starting_structure": "a calculated one from the Alexandria database", "slab": {"atoms": 16, "thickness_A": 16.1, "surface_cell": {"a": 3.87, "b": 4.04, "gamma": 90.0}}}, "values": {"mean_surface_energy_J_per_m2": 2.79, "work_function_eV": [4.33, 4.59], "mean_tensile_surface_stress_averaged_over_directions_N_per_m": 3.1, "outer_atoms_move_out_from_slab_middle_A": [{"Nb": -0.15, "Rh": -0.07}, {"Nb": -0.02, "Ir": -0.12}]}, "ground_state": {"method": "r²SCAN", "program": "dft", "energy_above_hull_meV_per_atom": 16, "magnetic_order": "none"}, "run_times": {"this_property": ["The learned potential PET-OMat, first guess at the structure, which DFT may not use (8 atoms): 12 s on 4 vCPUs (AMD EPYC).", "The learned potential PET-OMat, screening and relaxations of candidate slabs, 3 runs (at most 112 atoms): from 33 s (1 face) to 2.3 min (12 faces) on 16 vCPUs (AMD EPYC), summing to 3.6 min.", "r²SCAN relaxation in a fixed cell, 3 runs (cell with vacuum): from 41 s (16 atoms, 90 k-points, 4 steps) to 3.8 min (40 atoms, 28 k-points, 10 steps) on 16 vCPUs (Intel Xeon), summing to 6.8 min.", "r²SCAN single point, 6 runs: from 14 s (8 atoms, 1,666 k-points) to 93 s (40 atoms, 60 k-points, cell with vacuum) on 16 vCPUs (Intel Xeon), summing to 4.5 min.", "Together these used 4.0 vCPU-hours.", "These runs were for 3 cuts of its faces together."]}}